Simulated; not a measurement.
{"title": "H₂O forming from OH and a neighbouring OH, on bare bixbyite Y₂O₃(111) (after 2 HBr)", "sort": "an anion's removal by a neighbour's proton", "process": "chemical etching, by neutral molecules or atoms in a vacuum, with no ions, light or solvent", "equation": "*OH + *OH → *O + H₂O(g)", "notation": "A star marks an atom that is bound to the rest of the solid, a dot a dangling bond, and (g) one molecule or atom in the gas.", "surface": "bare bixbyite Y₂O₃(111). The surface had already been through *Y + *O + HBr(g) → *Y–Br + *O–H. Then came *Y + *O + HBr(g) → *Y–Br + *O–H. Each earlier step gave the lowest such product that a search found, whatever its barrier. Their halogens were then tried in other places nearby, which gave no form over 0.1 eV lower.", "series": [{"series": "An anion takes a neighbour's proton and leaves (the earlier steps: 2 × HBr)", "what_changes": "the surface and its site", "here": "bare bixbyite Y₂O₃(111); OH"}], "method": {"slab": "The slab was cut from the bulk crystal, with 3 trilayers, of which the lowest is held. Its back is bare and relaxed. For this record DFT relaxed all but the 40 held atoms of the slab's 124 (Y₄₈H₂O₇₂Br₂), in a periodic cell of 14.97 by 14.97 Å at 120° (1.94 nm²) that is 22.5 Å high. The cell's sides and the held atoms' places were set beforehand, with our DFT code, another plane-wave PAW code.", "dft": "Plane-wave PAW DFT in VASP 6.6.1, with a cutoff of 500 eV, the Γ point alone, Gaussian smearing of 0.01 eV and a dipole correction. Each gas is one molecule in a box, at the same cutoff. The PAW datasets are VASP's Br_GW, H_GW, O_GW_new and Y_sv, whose projectors are applied in real space on slabs. Structures were converged on r²SCAN+rVV10's own forces, to 0.03 eV/Å unless a doubt says otherwise, by our optimiser, in which a learned potential only chooses the next point. Each energy is then a single point from a fresh start, with its total moment held at a whole number. Where a closed shell on a slab had orbitals that polarise easily, or a narrow gap, a start with opposed moments was tried too, and a triplet if that won, if the gap was narrow or, in r²SCAN+rVV10, if one atom had filled and empty levels close together. A molecule with a small gap was tried at other total moments. Other methods began from r²SCAN+rVV10's moments, and on a slab kept an open shell's total. The lowest state is given, and that search can miss a lower one. The values in HSE06-D3(BJ), rev-vdW-DF2 and RPBE are such single points on r²SCAN+rVV10's structures, and not those methods' own minima or saddles. RPBE has no dispersion term, so can put a state that dispersion binds, as it does a large adsorbed molecule, far too high. Short launches in RPBE start each run, seed its spins, and print the charges of r²SCAN+rVV10's orbitals, which they then hold still. Their energies and forces, of which VASP can warn, aren't used. HSE06's exact exchange is on VASP's coarser grid (PRECFOCK = Fast), which by an estimate puts about 1% of such cases off by 0.02 to 0.05 eV, or over 10% of a small value.", "search": "Paths were searched with the potential PET-MAD (PET-MAD-S 1.6, learned from r²SCAN without spin), with D3(BJ) added. From 2 choices of reacting atoms it relaxed 96 poses with the bonds half made, tried to climb from 2 of them to saddles, and drove the bonds from 10 other starts, and found 11 paths, repeats included. 7 of the lowest paths were then tried in DFT. The record gives the lowest, preferring those without side reactions. Each saddle has a negative curvature in DFT, and was followed down on both sides. A lower path, or another reaction altogether, may exist. Beside those counts, a second search from 22 new starts, with another learned potential, offered DFT two further paths. The lowest product was also sought by a second search, from new starts.", "zero_point_terms": "They are harmonic, from the vibrations of 20 atoms at and around the reacting bonds, with all the others held. DFT's are from central differences of 0.03 Å, which soften the turning of an X–H, so that a free H₂'s or HF's reads up to about 200i cm⁻¹. "}, "known_errors": ["This sort of step hasn't been checked against measurements. Where 17 saddles from the same search were set against experiments, mostly for small molecules on silicon and metals, r²SCAN+rVV10's energy from the gas was off by 0.38 eV on average (70% of their mean size), and too low in 16. These checks, and any counts of repeated searches, are from calculations in our DFT code, another code. The quickest 26 of 28 steps that were searched afresh in both codes had the same sort of outcome, though in one a search found only a part of the path. Their r²SCAN+rVV10 barriers and other energies differed by a mean 0.018 eV (under 2%), and by at most 0.05 eV but for two reaction energies (0.13 and 0.28 eV), whose searches probably found different products. The other 2 weren't compared.", "In a random 44 steps with a whole barrier, a harder search from another seed moved that by a mean 0.04 eV (3%), and lowered no highest saddle by over 0.05 eV, but in two it found only a barrier 0.3 or 0.5 eV (5 or 48%) higher. Of eight with a partial or stray path, it lowered one by 1.05 eV (75% of those barriers' mean). Of 11 with no barrier, it gave a saddle in one. ", "Energies are electronic ones, extrapolated to no smearing, with no zero-point, thermal or entropy terms and no spin–orbit coupling. They hold for this slab and coverage, and the slab's size wasn't varied for this case.", "A surface that earlier steps prepared may not be in its lowest form. "], "doubts": ["Some of these results are doubtful; see the notes after them."], "reacting_bonds": {"mechanism_searched": "A proton moves from OH to OH, which leaves as H₂O.", "site_and_mechanism": "directly", "bonds_to_form": ["O120–H122"], "bonds_to_break": ["O118–H122"], "bonds_free_to_break_or_stay": ["O120–Y93", "O120–Y100", "O120–Y108"]}, "outcome": "One saddle was found on the path. The step's largest rise is from the surface before the step to the products apart.", "values": [{"quantity": "barrier", "definition": "The energy of the saddle less that of the surface before the step.", "eV": {"r²SCAN+rVV10": 2.2, "HSE06-D3(BJ)": 2.2, "rev-vdW-DF2": 2.06, "RPBE": 1.94}, "agreement": "The slab's 3 methods with dispersion span 0.14 eV, or 6% of r²SCAN+rVV10's value.", "zero_point_term_to_add_eV": {"r²SCAN+rVV10": 0.01}}, {"quantity": "reverse barrier", "definition": "The energy of the saddle less that of the path's end.", "eV": {"r²SCAN+rVV10": 0.07, "HSE06-D3(BJ)": 0.07, "rev-vdW-DF2": 0.08, "RPBE": 0.06}, "agreement": "The slab's 3 methods with dispersion span 0.01 eV.", "zero_point_term_to_add_eV": {"r²SCAN+rVV10": -0.01}}, {"quantity": "largest rise", "definition": "Each method's own largest rise from one state to a later one, between the reactants and the products, among the states that it calculated. In r²SCAN+rVV10 it's from the surface before the step to the products apart. In r²SCAN+rVV10 its surface after the step lies 0.40 eV above the lowest product found, so a better way to the gas may need up to that much less.", "eV": {"r²SCAN+rVV10": 3.55, "HSE06-D3(BJ)": 3.45, "rev-vdW-DF2": 3.28, "RPBE": 2.72}, "agreement": "The slab's 3 methods with dispersion span 0.27 eV, or 8% of r²SCAN+rVV10's value.", "zero_point_term_to_add_eV": {"r²SCAN+rVV10": -0.07}}, {"quantity": "reaction energy", "definition": "The energy of the products apart less that of the surface before the step. It's negative where the step releases energy. The surface after was relaxed from this path's end, and may not be in its lowest form.", "eV": {"r²SCAN+rVV10": 3.55, "HSE06-D3(BJ)": 3.45, "rev-vdW-DF2": 3.28, "RPBE": 2.72}, "agreement": "The slab's 3 methods with dispersion agree on the sign, and span 0.27 eV, or 8% of r²SCAN+rVV10's value. RPBE, without dispersion, has the same sign as r²SCAN+rVV10.", "zero_point_term_to_add_eV": {"r²SCAN+rVV10": -0.07}}, {"quantity": "reaction energy to the lowest product found", "definition": "The same equation's energy, to the lowest product of a separate search over sites and conformers, which a learned potential proposed and DFT relaxed. No path to that product was calculated. This case's series take this value. Its route or site: directly. In it Y95 is bonded to O114, O117, O72, O85, O82 and Br121; Y100 is bonded to O119, O120, O81, O83, O82 and Br121; Y103 is bonded to O83, O88, O115, O85 and Br121; O120 is bonded to Y100, Y108 and Y93. The lowest product also has Y94–Br123, Y95–Br121, Y100–Br121, Y102–Br123 and Y105–Br123 formed, and Y96–Br123, Y97–Br121, Y99–Br121, Y101–Br123 and Y108–Br123 parted, which its energy includes.", "eV": {"r²SCAN+rVV10": 3.15, "HSE06-D3(BJ)": 3.04, "rev-vdW-DF2": 2.9, "RPBE": 2.41}, "agreement": "The slab's 3 methods with dispersion agree on the sign, and span 0.25 eV, or 8% of r²SCAN+rVV10's value. RPBE, without dispersion, has the same sign as r²SCAN+rVV10."}, {"quantity": "reaction energy before anything leaves", "definition": "The energy of the path's end less that of the surface before the step.", "eV": {"r²SCAN+rVV10": 2.13, "HSE06-D3(BJ)": 2.13, "rev-vdW-DF2": 1.98, "RPBE": 1.88}, "agreement": "The slab's 3 methods with dispersion agree on the sign, and span 0.15 eV, or 7% of r²SCAN+rVV10's value. RPBE, without dispersion, has the same sign as r²SCAN+rVV10.", "zero_point_term_to_add_eV": {"r²SCAN+rVV10": 0.01}}, {"quantity": "desorption energy of what leaves", "definition": "The energy of the products apart less that of the path's end. It includes the surface's relaxation afterwards, and no barrier to it was searched for. In r²SCAN+rVV10 its surface after the step lies 0.40 eV above the lowest product found, so a better way to the gas may need up to that much less.", "eV": {"r²SCAN+rVV10": 1.42, "HSE06-D3(BJ)": 1.32, "rev-vdW-DF2": 1.29, "RPBE": 0.84}, "agreement": "The slab's 3 methods with dispersion agree on the sign, and span 0.13 eV, or 9% of r²SCAN+rVV10's value. RPBE, without dispersion, has the same sign as r²SCAN+rVV10.", "zero_point_term_to_add_eV": {"r²SCAN+rVV10": -0.08}}], "rate_constants": {"about": "log₁₀ of rates in s⁻¹ over one saddle at one site, by harmonic transition-state theory. Each takes its method's energies, and r²SCAN+rVV10's quantum vibrations of the atoms that the zero-point terms cover, with those under 50 cm⁻¹ raised to that. The spread is that of the methods with dispersion. It isn't the whole error, since tunnelling, other paths, anharmonic motion and the other atoms' entropy are left out. None is given where a barrier is too low for the theory, or from a molecule that the method binds by under 3kT. They haven't been checked against measurements, and aren't rates of growth or etching.", "tables": [{"of": "From the surface before the step over the saddle. The products lie above this saddle, so the whole step can be far slower.", "rates": [{"celsius": 25, "log10_per_second": {"r²SCAN+rVV10": -24.2, "HSE06-D3(BJ)": -24.2, "rev-vdW-DF2": -21.9, "RPBE": -19.8}, "spread_in_decades": 2.3}, {"celsius": 250, "log10_per_second": {"r²SCAN+rVV10": -8.1, "HSE06-D3(BJ)": -8.0, "rev-vdW-DF2": -6.7, "RPBE": -5.5}, "spread_in_decades": 1.4}, {"celsius": 600, "log10_per_second": {"r²SCAN+rVV10": 0.5, "HSE06-D3(BJ)": 0.5, "rev-vdW-DF2": 1.3, "RPBE": 2.0}, "spread_in_decades": 0.8}]}, {"of": "Backwards from the path's end over the saddle.", "rates": [{"celsius": 25, "log10_per_second": {"r²SCAN+rVV10": 11.3, "HSE06-D3(BJ)": 11.4, "rev-vdW-DF2": 11.2, "RPBE": 11.6}, "spread_in_decades": 0.2}, {"celsius": 250, "log10_per_second": {"r²SCAN+rVV10": 11.9, "HSE06-D3(BJ)": 11.9, "rev-vdW-DF2": 11.8, "RPBE": 12.0}, "spread_in_decades": 0.1}, {"celsius": 600, "log10_per_second": {"r²SCAN+rVV10": 12.2, "HSE06-D3(BJ)": 12.2, "rev-vdW-DF2": 12.2, "RPBE": 12.3}, "spread_in_decades": 0.0}]}]}, "states": {"about": "All of these are r²SCAN+rVV10's, unless a key names another method. An atom's number is its place in the cell, and a bonded neighbour is any atom within about 1.3 times the sum of the covalent radii, which at a saddle can be a mere contact. Energies count from the surface before the step, with any arriving gas far away. An imaginary wavenumber is from DFT's curvature along a direction that the optimiser's model gave, so its size is roughly a lower limit. Stiff vibrations are the harmonic ones above 1300 cm⁻¹, of the atoms around the reacting bonds alone. A slab's gap and edges are those of the whole thin slab at its k-points, surface states and underside included, so they aren't the material's own. Where a molecule has no bound empty level, its LUMO is a state of its box. The dipole is the whole cell's, and is positive where its positive end is on top. Bader's charges are from VASP's smooth valence density, in basins that critic2 found, and in tests lay up to 0.23 e from those of our DFT code (about 6% of Si's, and 10% of H's). ", "in_order": [{"state": "the surface before the step", "is": "a minimum", "energy_eV": 0.0, "lengths_Å": {"O120–H122": 3.68, "O118–H122": 0.96, "O120–Y93": 2.42, "O120–Y100": 2.38, "O120–Y108": 2.43}, "stiff_vibrations_per_cm": [3808, 3813], "bonded_neighbours_Å": {"Y93": "O113 2.14, O116 2.21, O74 2.28, O84 2.33, O81 2.40, O120 2.42", "Y100": "O119 2.17, O83 2.22, O81 2.25, O82 2.31, O118 2.36, O120 2.38", "Y108": "O87 2.18, O117 2.21, O84 2.24, O82 2.27, O120 2.43, Br123 2.99", "O118": "H122 0.96, Y100 2.36, Y95 2.41, Y103 2.44", "O120": "H124 0.96, Y100 2.38, Y93 2.42, Y108 2.43", "H122": "O118 0.96"}, "bader_charges_e": {"Y93": 2.2, "Y100": 2.21, "Y108": 2.2, "O118": -1.43, "O120": -1.43, "H122": 0.65}, "gap_eV": {"r²SCAN+rVV10": 3.52, "HSE06-D3(BJ)": 4.38}, "band_edges_from_the_vacuum_eV": {"r²SCAN+rVV10": {"highest_filled": -5.91, "lowest_empty": -2.38}, "HSE06-D3(BJ)": {"highest_filled": -6.58, "lowest_empty": -2.21}}, "dipole_e_Å": -0.25}, {"state": "the path's start", "is": "a minimum", "energy_eV": 0.0, "lengths_Å": {"O120–H122": 3.68, "O118–H122": 0.96, "O120–Y93": 2.42, "O120–Y100": 2.38, "O120–Y108": 2.43}}, {"state": "the saddle", "is": "a saddle", "energy_eV": 2.2, "lengths_Å": {"O120–H122": 0.97, "O118–H122": 3.02, "O120–Y93": 3.12, "O120–Y100": 2.94, "O120–Y108": 2.58}, "angles_deg": {"O118–H122–O120": 112, "Y93–O120–H122": 149, "Y100–O120–H122": 82, "Y108–O120–H122": 119}, "stiff_vibrations_per_cm": [1633, 3537, 3693], "bonded_neighbours_Å": {"Y93": "O113 2.13, O116 2.19, O74 2.20, O84 2.29, O81 2.34", "Y100": "O83 2.14, O118 2.15, O119 2.19, O82 2.31, O81 2.34", "Y108": "O87 2.12, O117 2.18, O82 2.21, O84 2.25, O120 2.58, Br123 2.99", "O118": "Y100 2.15, Y95 2.22, Y103 2.26", "O120": "H122 0.97, H124 0.98, Y108 2.58", "H122": "O120 0.97"}, "bader_charges_e": {"Y93": 2.18, "Y100": 2.15, "Y108": 2.17, "O118": -1.43, "O120": -1.38, "H122": 0.67}, "gap_eV": {"r²SCAN+rVV10": 3.51, "HSE06-D3(BJ)": 4.36}, "dipole_e_Å": -0.28}, {"state": "the path's end", "is": "a minimum", "energy_eV": 2.13, "lengths_Å": {"O120–H122": 0.97, "O118–H122": 3.94, "O120–Y93": 2.58, "O120–Y100": 3.07, "O120–Y108": 2.82}, "stiff_vibrations_per_cm": [1627, 3332, 3728], "bonded_neighbours_Å": {"Y93": "O113 2.13, O116 2.19, O74 2.22, O84 2.31, O81 2.35, O120 2.58", "Y100": "O118 2.15, O83 2.15, O119 2.19, O82 2.31, O81 2.35", "Y108": "O87 2.11, O117 2.17, O82 2.21, O84 2.25, O120 2.82, Br123 2.96", "O118": "Y100 2.15, Y95 2.21, Y103 2.24", "O120": "H122 0.97, H124 0.99, Y93 2.58, Y108 2.82", "H122": "O120 0.97"}, "bader_charges_e": {"Y93": 2.18, "Y100": 2.15, "Y108": 2.16, "O118": -1.43, "O120": -1.34, "H122": 0.66}, "gap_eV": {"r²SCAN+rVV10": 3.51, "HSE06-D3(BJ)": 4.37}, "dipole_e_Å": -0.29}, {"state": "the surface after the step", "is": "a minimum", "bonded_neighbours_Å": {"Y93": "O113 2.12, O74 2.18, O116 2.18, O84 2.28, O81 2.35", "Y100": "O83 2.13, O118 2.14, O119 2.18, O82 2.32, O81 2.36", "Y108": "O87 2.08, O117 2.17, O82 2.23, O84 2.25, Br123 2.93", "O118": "Y100 2.14, Y95 2.21, Y103 2.24"}, "bader_charges_e": {"Y93": 2.16, "Y100": 2.13, "Y108": 2.14, "O118": -1.42}, "gap_eV": {"r²SCAN+rVV10": 3.33, "HSE06-D3(BJ)": 4.29}, "band_edges_from_the_vacuum_eV": {"r²SCAN+rVV10": {"highest_filled": -6.2, "lowest_empty": -2.87}, "HSE06-D3(BJ)": {"highest_filled": -6.88, "lowest_empty": -2.59}}, "dipole_e_Å": -0.56}, {"state": "the leaving gas", "is": "a molecule of H₂O", "lengths_Å": {"O120–H122": 0.96}, "stiff_vibrations_per_cm": [1632, 3774, 3878], "bonded_neighbours_Å": {"O120": "H124 0.96, H122 0.96", "H122": "O120 0.96"}, "bader_charges_e": {"O120": -1.21, "H122": 0.61}, "homo_lumo_gap_eV": {"r²SCAN+rVV10": 7.21, "HSE06-D3(BJ)": 7.96}}]}, "structures": {"about": "Positions in Å of the reacting groups and the atoms that hold them, with the vacuum along +z. The minima and saddles are r²SCAN+rVV10's. The slab is periodic in its plane, so two bonded atoms may be printed a cell apart.", "the path's start": "O74 -3.44 12.97 10.67; O81 -5.80 13.97 11.96; O82 -7.38 10.99 12.03; O83 -9.29 13.82 12.02; O84 -4.05 10.63 12.23; O87 -5.45 7.84 12.32; Y93 -3.89 12.86 12.90; Y95 -9.34 9.92 12.92; Y100 -7.51 13.04 13.09; Y103 -11.07 13.16 13.23; Y108 -5.87 9.78 13.22; O113 -1.97 12.17 13.53; O116 -3.69 14.90 13.72; O117 -7.72 8.67 13.73; O118 -9.24 11.92 14.25; O119 -7.47 15.01 14.01; O120 -5.71 11.98 14.23; H122 -9.25 11.79 15.20; Br123 -3.80 8.80 15.13; H124 -5.57 12.09 15.17", "the saddle": "O74 -3.41 12.97 10.64; O81 -5.75 13.91 11.99; O82 -7.31 10.97 12.01; O83 -9.32 13.89 11.96; O84 -4.09 10.71 12.29; O87 -5.43 7.80 12.30; Y93 -3.79 12.92 12.80; Y95 -9.35 9.98 13.00; Y100 -7.66 13.03 13.01; Y103 -11.00 13.09 13.32; Y108 -5.90 9.69 13.14; O113 -1.95 12.17 13.55; O116 -3.68 14.90 13.73; O117 -7.71 8.63 13.72; O118 -9.20 11.93 14.04; O119 -7.48 14.98 13.98; O120 -5.80 11.64 14.82; H122 -6.53 11.76 15.45; Br123 -3.84 8.93 15.16; H124 -5.07 11.25 15.35", "the path's end": "O74 -3.41 12.96 10.63; O81 -5.76 13.92 11.99; O82 -7.30 10.98 12.03; O83 -9.30 13.90 11.97; O84 -4.08 10.69 12.27; O87 -5.43 7.82 12.30; Y93 -3.80 12.92 12.82; Y95 -9.35 9.98 13.00; Y100 -7.66 13.02 13.04; Y103 -11.01 13.09 13.31; Y108 -5.90 9.69 13.15; O113 -1.94 12.17 13.55; O116 -3.69 14.90 13.74; O117 -7.71 8.63 13.71; O118 -9.23 11.93 14.03; O119 -7.46 14.97 14.01; O120 -5.30 11.97 14.70; H122 -5.59 12.55 15.41; Br123 -3.87 9.05 15.21; H124 -4.73 11.29 15.13"}, "notes_on_the_results": {"doubts": ["At the saddle none of the step's own bonds is clearly forming or breaking: each is either well beyond a bond's length or little changed by the unstable mode, in which H122 moves most. So it's either a very loose saddle or that of another motion on the way, such as a group's turning. Values that rest on it are this path's, and a better path may lie lower."]}, "run_times": ["search for the lowest product with the learned potential PET-MAD and D3(BJ), 3 runs (122 to 124 atoms): 156 to 551 s each on 16 vCPUs (AMD EPYC, Intel Xeon).", "r²SCAN+rVV10 relaxation in VASP, with the learned potential PET-MAD choosing the steps (120 atoms): 1,203 s on 16 vCPUs (AMD EPYC).", "r²SCAN+rVV10 single point in VASP, after a rough start in RPBE, 19 runs (120 to 124 atoms): 422 to 2,352 s each on 32 vCPUs (AMD EPYC, Intel Xeon).", "r²SCAN+rVV10 relaxation of a molecule in VASP, with the learned potential PET-MAD choosing the steps, 2 runs (2 to 3 atoms): 61 to 73 s each on 8 vCPUs (AMD EPYC).", "r²SCAN+rVV10 single point of a molecule in VASP, after a rough start in RPBE, 2 runs (2 to 3 atoms): 84 to 95 s each on 8 vCPUs (AMD EPYC).", "r²SCAN+rVV10 relaxation in VASP, with the learned potential PET-MAD choosing the steps, 13 runs (121 to 124 atoms): 670 to 1,747 s each on 32 vCPUs (AMD EPYC, Intel Xeon).", "relaxations with the learned potential PET-MAD and D3(BJ), 3 runs (121 to 124 atoms): 220 to 451 s each on 8 vCPUs (AMD EPYC).", "search for the step's paths with the learned potential PET-MAD and D3(BJ) (124 atoms): 2,482 s on 16 vCPUs (AMD EPYC).", "starts for a second search with the learned potential PET-MAD and D3(BJ) (124 atoms): 383 s on 8 vCPUs (AMD EPYC).", "searches for saddles and their ends with a learned potential, and not DFT (124 atoms): 47 s on one shared H100.", "single points on a second search's paths with the learned potential PET-MAD and D3(BJ) (124 atoms): 68 s on 4 vCPUs (AMD EPYC).", "r²SCAN+rVV10 search for saddles and their ends in VASP, with the learned potential PET-MAD choosing the steps (124 atoms): 17,657 s on 32 vCPUs (AMD EPYC).", "first guesses at the step's saddles with the learned potential PET-MAD and D3(BJ) (124 atoms): 336 s on 16 vCPUs (Intel Xeon).", "relaxations with a learned potential, and not DFT (121 atoms): 5 s on one shared H100.", "checks of the proposed structures with the learned potential PET-MAD and D3(BJ) (124 atoms): 34 s on 8 vCPUs (Intel Xeon).", "rev-vdW-DF2 single point in VASP, after a rough start in RPBE, 5 runs (121 to 124 atoms): 542 to 834 s each on 16 vCPUs (AMD EPYC).", "RPBE single point in VASP, after a rough start in RPBE, 5 runs (121 to 124 atoms): 417 to 689 s each on 16 vCPUs (AMD EPYC).", "HSE06-D3(BJ) single point in VASP, after a rough start in RPBE, 5 runs (121 to 124 atoms): 1,610 to 3,572 s each on 32 vCPUs (AMD EPYC, Intel Xeon).", "rev-vdW-DF2 single point of a molecule in VASP, after a rough start in RPBE (3 atoms): 34 s on 8 vCPUs (AMD EPYC).", "RPBE single point of a molecule in VASP, after a rough start in RPBE (3 atoms): 17 s on 8 vCPUs (Intel Xeon).", "HSE06-D3(BJ) single point of a molecule in VASP, after a rough start in RPBE (3 atoms): 27 s on 8 vCPUs (Intel Xeon).", "r²SCAN+rVV10 force constants by finite differences in VASP, 4 runs (121 to 124 atoms): 19,959 to 28,699 s each on 32 vCPUs (AMD EPYC, Intel Xeon).", "r²SCAN+rVV10 force constants by finite differences in VASP (3 atoms): 526 s on 8 vCPUs (Intel Xeon)."]}